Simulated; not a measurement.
{"formula": "Rb2Pu2ZrS6", "space_group": "C2/m", "property": "electric field gradients and quadrupole couplings", "method": {"name": "r²SCAN+rVV10", "program": "dft", "known_error": "In our tests on 74 crystals, none a known magnet or with a U, 83 quadrupole couplings lay typically 10% from the measured ones, but small ones can be far off, and in four salts with nearly degenerate d orbitals Fe's Mössbauer splittings were mostly 1.6 to 3 times too large."}, "notes": ["The gradients are for atoms at rest. Vzz is the tensor's principal value of largest size. A coupling is the size of eQVzz/h, for the isotope's tabulated quadrupole moment Q (Stone, IAEA, INDC(NDS)-0833, 2021). A site's number counts its element's sites in the structure's order.", "Spin–orbit coupling is left out, which can move the gradients at and beside Pu. In our tests it moved some heavy elements' by next to nothing, and Bi's in Bi₂Se₃ by over half.", "The remaining notes are on the crystal's structure and ground state.", "A partly filled 5f shell has several states in r²SCAN, and a calculation can end in one that is up to 0.1 eV per atom above the lowest, with another gap and another ranking of the magnetic orders.", "r²SCAN puts the filled 5f levels of plutonium too high and the empty ones too low, so the real gap may be much wider than r²SCAN's.", "With spin–orbit coupling a gap in r²SCAN+rVV10 is usually too narrow, so it needn't be nearer the real one than the gap without.", "r²SCAN+rVV10 can choose the wrong magnetic order, or give one to a crystal that really has none."], "caution": "Some of these results are doubtful; see the notes after them.", "values": {"sites": {"Rb": {"Vzz_1e21_V_per_m2": -5.46, "asymmetry": 0.13, "Vzz_axis": "at 45° to its shortest bond (to S)", "isotope": "87Rb", "quadrupole_coupling_size_MHz": 17.6, "highest_NQR_line_MHz": 8.84}, "Pu": {"Vzz_1e21_V_per_m2": null}, "Zr": {"Vzz_1e21_V_per_m2": -1.04, "asymmetry": 0.17, "isotope": "91Zr", "quadrupole_coupling_size_MHz": 4.42, "highest_NQR_line_MHz": 1.32}, "S1": {"Vzz_1e21_V_per_m2": 0.86, "asymmetry": 0.77, "isotope": "33S", "quadrupole_coupling_size_MHz": 1.44, "highest_NQR_line_MHz": 0.79}, "S2": {"Vzz_1e21_V_per_m2": 1.53, "asymmetry": 0.85, "isotope": "33S", "quadrupole_coupling_size_MHz": 2.57, "highest_NQR_line_MHz": 1.43}}}, "structure": {"cell": {"a": 6.972, "b": 11.867, "c": 8.056, "beta": 106.96}, "sites": [["Rb", "4g", 0, 0.1707, 0], ["Pu", "4h", 0, 0.3339, 0.5], ["Zr", "2c", 0, 0, 0.5], ["S", "4i", 0.2456, 0, 0.3125], ["S", "8j", 0.2208, 0.1565, 0.6882]], "relaxed_in": "r²SCAN+rVV10", "starting_structure": "a calculated one from the Alexandria database"}, "ground_state": {"method": "r²SCAN+rVV10", "program": "dft", "energy_above_hull_meV_per_atom": 11, "magnetic_order": "antiferromagnetic"}, "notes_on_the_results": {"notes": ["In 10²¹ V/m², Vzz comes out as +19.7 (asymmetry 0.09) at Pu. That isn't given as a value, since the f shell may be partly filled, and this calculation can't be relied on for which of its orbitals are filled.", "The gradients are those of the magnetic state, whose order, uneven filling of the orbitals or slight distortion can give a site a gradient or an asymmetry that the structure's symmetry forbids. Where it makes a site's atoms differ, the largest is given. Vzz runs from +1.36 to +1.53 at S2. An NQR line leaves out the hyperfine field of that order, which would split it.", "Where the asymmetry is near 1, Vzz's sign and axis say little.", "The remaining notes are on the crystal's structure and ground state.", "The ground state's moments on plutonium are the spins alone, without the orbital moments that spin–orbit coupling brings. The real moments on plutonium, and their order, may be quite different, or they may vanish.", "In its magnetic order, a distortion strains the crystal by up to 0.3%, which is averaged out in the structure that is given."]}, "run_times": {"this_property": ["r²SCAN+rVV10 single point with electric field gradients (22 atoms, 90 k-points, spin-polarised): 14 min on 16 vCPUs (Intel Xeon)."]}}